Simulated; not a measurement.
{"formula": "IrAl4Ge", "space_group": "I4_1/amd", "property": "surface energy and work function", "of": {"face": "(0 0 1)", "terminations": ["4 Al, with IrGe at 1.48 Å beneath it as cut", "IrGe, with 4 Al at 1.48 Å beneath it as cut"]}, "method": {"name": "r²SCAN on a slab", "program": "dft", "known_error": "In our r²SCAN tests, work functions were 0.2 eV too low on average and up to 0.7 (37 faces of 16 crystals), and five elements' mean surface energies within 21% of measurement; compounds' are untested."}, "notes": ["The surface stress is rough: in our test on one face of a metal, it went from 0.8 to 1.9 N/m with the mesh and the thickness.", "The cut breaks 11.2 Al–Al (2.96 Å), 11.2 Al–Ge (2.66 Å) and 11.2 Ir–Al (2.50 Å) bonds per nm², for the two new faces together.", "The slab's two sides differ, so its energy and stress are their means, and any pair of numbers is in the order of the terminations.", "The slab is bare and stoichiometric. A learned potential (PET-OMat) chose its cut and starting positions, from which r²SCAN relaxed it, with its middle held. A reconstruction may have been missed, and no other thickness was tried.", "The values leave out spin–orbit coupling."], "values": {"mean_surface_energy_J_per_m2": 1.87, "work_function_eV": [4.43, 4.66], "mean_tensile_surface_stress_averaged_over_directions_N_per_m": 2.1, "outer_atoms_move_out_from_slab_middle_A": [{"Al": -0.02}, {"Ir": -0.16, "Ge": -0.01}]}, "structure": {"origin_choice": 2, "cell": {"a": 5.985, "c": 11.818}, "sites": [["Ir", "4a", 0, 0.75, 0.125], ["Al", "16f", 0.227, 0, 0], ["Ge", "4b", 0, 0.25, 0.375]], "relaxed_in": "r²SCAN", "starting_structure": "a calculated one from the Alexandria database", "slab": {"atoms": 24, "thickness_A": 11.8, "surface_cell": {"a": 5.99, "b": 5.99, "gamma": 90.0}}}, "ground_state": {"method": "r²SCAN", "program": "dft", "energy_above_hull_meV_per_atom": 0, "magnetic_order": "none"}, "notes_on_the_results": {"notes": ["Another cut of this face gives 1.74 J/m².", "Another cut of this face gives 1.77 J/m²."]}, "run_times": {"this_property": ["The learned potential PET-OMat, first guess at the structure, which DFT may not use (12 atoms): 7 s on 4 vCPUs (Intel Xeon).", "The learned potential PET-OMat, screening and relaxations of candidate slabs, 3 runs (at most 112 atoms): from 55 s (1 face) to 4.5 min (12 faces) on 16 vCPUs (AMD EPYC), summing to 6.9 min.", "r²SCAN relaxation in a fixed cell, 6 runs (cell with vacuum): from 16 s (24 atoms, 49 k-points, 4 steps) to 57 s (48 atoms, 20 k-points, 7 steps) on 16 vCPUs (AMD EPYC), summing to 3.3 min.", "r²SCAN single point, 11 runs: from 17 s (12 atoms, 1,100 k-points) to 60 s (24 atoms, 520 k-points) on 16 vCPUs, summing to 6.0 min.", "Together these used 4.3 vCPU-hours.", "These runs were for 6 cuts of its faces together."]}}